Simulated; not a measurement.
{"formula": "ScV2Ga4", "space_group": "I4/mmm", "property": "relaxed structure and formation energy", "method": {"name": "r²SCAN", "program": "dft", "known_error": "On magnetic metals in our tests, it missed measured formation enthalpies by 0.08 eV per atom and volumes by 2% on average."}, "notes": ["A learned potential took the relaxation's first steps, and DFT finished it. No distortion of lower symmetry was looked for, except any that an order of spins or orbitals brings, so the crystal may be unstable against one.", "The hull is built from a list of measured and predicted phases of these elements, in the same method. Most of those were relaxed by a learned potential and then loosely by DFT, which in a few left the potential's cell as it was.", "In our tests the cohesive energies of 22 transition metals missed by 0.4 eV per atom on average, and a compound carries its elements' errors in proportion.", "The states at the Fermi level are averaged over about 0.1 eV.", "Our list of phases has no other structure of this formula, so none was compared."], "caution": "Some of these results are doubtful; see the notes after them.", "structure": {"cell": {"a": 6.468, "c": 5.24}, "sites": [["Sc", "2a", 0, 0, 0], ["V", "4d", 0, 0.5, 0.25], ["Ga", "8h", 0.3011, 0.3011, 0]], "relaxed_in": "r²SCAN", "before_relaxation": {"source": "a calculated one from the Materials Project", "space_group": "I4/mmm", "cell": {"a": 6.454, "c": 5.149}, "sites": [["Sc", "2a", 0, 0, 0], ["V", "4d", 0, 0.5, 0.25], ["Ga", "8h", 0.3009, 0.3009, 0]]}}, "values": {"formation_energy_eV_per_atom": -0.505, "energy_above_hull_meV_per_atom": 0, "cohesive_energy_eV_per_atom": 4.04, "band_gap_eV": 0.0, "states_at_fermi_level_per_eV_per_atom": 0.42, "unenhanced_sommerfeld_coefficient_mJ_per_K2_per_mol_of_atoms": 0.98, "density_g_per_cm3": 6.45, "volume_Å3_per_atom": 15.66, "magnetic_order": "antiferromagnetic", "kind_of_order_is_decided_in_this_method": true, "net_moment_μB_per_formula_unit": 0.0, "dimensions_of_bonding": 3, "is_polar": false, "nearest_neighbours_Å": {"Ga–Ga": 2.57, "V–V": 2.62, "Sc–Ga": 2.75}, "neighbours": {"Sc": "12 Ga (4 at 2.75 and 8 at 3.19 Å) and 8 V at 3.49 Å", "V": "2 V at 2.62 Å, 8 Ga at 2.68 Å and 4 Sc at 3.49 Å", "Ga": "4 Ga (2 at 2.57 and 2 at 2.78 Å), 4 V at 2.68 Å and 3 Sc (1 at 2.75 and 2 at 3.19 Å)"}, "lowest_mixture_of_other_formulas": [{"formula": "VGa", "space_group": "P4/mmm", "share_of_atoms": 0.571, "formation_energy_eV_per_atom": -0.301, "structure_is_by_analogy": true}, {"formula": "ScGa2", "space_group": "Imma", "share_of_atoms": 0.429, "formation_energy_eV_per_atom": -0.624, "structure_is_from": "the Materials Project"}], "energy_above_that_mixture_meV_per_atom": -66}, "notes_on_the_results": {"notes": ["The formation energy is relative to hcp Sc (ferromagnetic in r²SCAN, unlike the real metal; the moments lower it by about 40 meV per atom), bcc V and α-Ga.", "The relaxed crystal is itself among the listed phases, one from the Materials Project, and the Materials Project or the COD lists a sample in its space group.", "Only some starts reach its moments, and DFT often gives such a metal moments that the real one lacks, so this one's may not be real."]}, "run_times": {"relaxation_and_ground_state": ["r²SCAN single point, 13 runs: from 6 s (7 atoms, 8×8×8 k-mesh, light settings) to 2.0 min (14 atoms, 256 k-points, spin-polarised, light settings) on 4 vCPUs, summing to 12 min.", "r²SCAN single point, 7 runs (14 atoms, spin-polarised): from 10 s to 35 s (both of those: 256 k-points, light settings) on 16 vCPUs (AMD EPYC), summing to 2.8 min.", "r²SCAN relaxation (7 atoms, 7×7×7 k-mesh, 5 steps): 28 s on 4 vCPUs (AMD EPYC).", "r²SCAN relaxation (14 atoms, 160 k-points, spin-polarised, 5 steps): 41 s on 16 vCPUs (AMD EPYC).", "r²SCAN single point with band energies (14 atoms, 384 k-points, bands at 118 k-points, spin-polarised): 20 s on 16 vCPUs (AMD EPYC).", "Together these used 1.8 vCPU-hours."]}}